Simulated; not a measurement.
{"formula": "VMnRuGe", "space_group": "F-43m", "property": "relaxed structure and formation energy", "method": {"name": "r²SCAN", "program": "dft", "known_error": "On alloys and other crystals with few anions or none in our tests, it missed measured formation enthalpies by 0.05 eV per atom and volumes by 1.5% on average. Its competing phases and elements may have used any of our builds. Put on one zero, their energies agreed within 0.13 meV per atom in nine of ten, but about one magnetic run in fifty ended in another state."}, "notes": ["A learned potential took the relaxation's first steps, and DFT finished it. No distortion of lower symmetry was looked for, except any that an order of spins or orbitals brings, so the crystal may be unstable against one.", "The hull is built from a list of measured and predicted phases of these elements, in the same method. Most of those were relaxed by a learned potential and then loosely by DFT, which in a few left the potential's cell as it was.", "In our tests the cohesive energies of 22 transition metals missed by 0.4 eV per atom on average, and a compound carries its elements' errors in proportion.", "The states at the Fermi level are averaged over about 0.1 eV.", "Our list of phases has no other structure of this formula, so none was compared."], "values": {"formation_energy_eV_per_atom": -0.286, "energy_above_hull_meV_per_atom": 76, "cohesive_energy_eV_per_atom": 4.81, "band_gap_eV": 0.0, "states_at_fermi_level_per_eV_per_atom": 0.14, "unenhanced_sommerfeld_coefficient_mJ_per_K2_per_mol_of_atoms": 0.33, "density_g_per_cm3": 9.27, "volume_Å3_per_atom": 12.51, "magnetic_order": "none", "dimensions_of_bonding": 3, "is_polar": false, "nearest_neighbours_Å": {"Mn–Ge": 2.53, "V–Mn": 2.53, "V–Ru": 2.53}, "neighbours": {"V": "4 Mn at 2.53 Å, 4 Ru at 2.53 Å and 6 Ge at 2.93 Å", "Mn": "4 V at 2.53 Å, 4 Ge at 2.53 Å and 6 Ru at 2.93 Å", "Ru": "4 V at 2.53 Å, 4 Ge at 2.53 Å and 6 Mn at 2.93 Å", "Ge": "4 Mn at 2.53 Å, 4 Ru at 2.53 Å and 6 V at 2.93 Å"}, "lowest_mixture_of_other_formulas": [{"formula": "V5RuGe2", "space_group": "P-4m2", "share_of_atoms": 0.4, "formation_energy_eV_per_atom": -0.476, "structure_is_by_analogy": true}, {"formula": "Ru2MnGe", "space_group": "Fm-3m", "share_of_atoms": 0.387, "formation_energy_eV_per_atom": -0.352, "structure_is_from": "the Materials Project"}, {"formula": "Mn5Ge2", "space_group": "Ibam", "share_of_atoms": 0.187, "formation_energy_eV_per_atom": -0.169, "structure_is_from": "the Materials Project"}, {"formula": "Mn3Ru", "space_group": "P4/mmm", "share_of_atoms": 0.027, "formation_energy_eV_per_atom": -0.151, "structure_is_from": "our own calculations"}], "energy_above_that_mixture_meV_per_atom": 76}, "structure": {"cell": {"a": 5.85}, "sites": [["V", "4a", 0, 0, 0], ["Mn", "4c", 0.25, 0.25, 0.25], ["Ru", "4d", 0.75, 0.75, 0.75], ["Ge", "4b", 0.5, 0.5, 0.5]], "relaxed_in": "r²SCAN", "before_relaxation": {"source": "a calculated one from the Open Quantum Materials Database", "space_group": "F-43m", "cell": {"a": 5.887}, "sites": [["V", "4a", 0, 0, 0], ["Mn", "4c", 0.25, 0.25, 0.25], ["Ru", "4d", 0.75, 0.75, 0.75], ["Ge", "4b", 0.5, 0.5, 0.5]]}}, "notes_on_the_results": {"notes": ["The formation energy is relative to bcc V, antiferromagnetic δ-Mn (lower in r²SCAN than its usual form), hcp Ru and diamond Ge.", "This is the lowest state found from five collinear starts. With the two compared states relaxed and with the full k-points, the best magnetic state is antiferromagnetic, with moments of up to 3.1 μB, and lies 140 meV per Mn higher.", "It has no gap, as the valence and conduction bands overlap, by at least 0.46 eV."]}, "run_times": {"relaxation_and_ground_state": ["The learned potential PET-OMat, first guess at the structure, which DFT may not use (4 atoms): 13 s on 4 vCPUs (AMD EPYC).", "r²SCAN single point, 7 runs: from 5 s (4 atoms, 9×9×9 k-mesh, light settings) to 26 s (8 atoms, 810 k-points, spin-polarised) on 4 vCPUs (AMD EPYC), summing to 84 s.", "r²SCAN relaxation, 2 runs (4 atoms): 9 s (9×9×9 k-mesh, 5 steps) and 14 s (16×16×16 k-mesh, 2 steps) on 4 vCPUs (AMD EPYC).", "r²SCAN relaxation (8 atoms, 360 k-points, spin-polarised, 8 steps): 19 s on 16 vCPUs (AMD EPYC).", "r²SCAN single point (4 atoms, 8×8×8 k-mesh, spin-polarised, light settings): 34 s on 4 vCPUs (AMD EPYC).", "r²SCAN single point with band energies, 3 runs (4 atoms, 1,024 k-points): from 7 s (bands at 12 k-points) to 21 s (bands at 469 k-points) on 4 vCPUs (AMD EPYC), summing to 37 s.", "Together these used 18 vCPU-minutes."]}}